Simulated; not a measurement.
{"formula": "Ac2FeSnO6", "space_group": "P2_1/c", "property": "magnetic ground state among collinear orders", "method": {"name": "r²SCAN+U (U = 2.5 eV on Fe)", "program": "dft", "known_error": "On oxides and halides with a U in our tests, it told rightly whether a magnet has a net moment or is an antiferromagnet in 158 of 184, missed measured ordered moments by 0.3 μB on average, and gave an order to 10 of 11 that really have none."}, "notes": ["The moments are spins alone, and a site's is that within a sphere whose radius is about 0.4 of its atom's shortest bond.", "A label such as O3 counts that element's sites, in the structure's order.", "The values with spin–orbit coupling rest on a further run, with no atom moved and the spins started along c. All the others leave it out.", "In our tests on oxides, the gap in r²SCAN with a U missed measured ones by 0.5 eV on average, and was about as often too wide as too narrow."], "caution": "Some of these results are doubtful; see the notes after them.", "structure": {"cell": {"a": 5.836, "b": 5.902, "c": 9.951, "beta": 125.71}, "sites": [["Fe", "2a", 0, 0, 0], ["Ac", "4e", 0.2413, 0.04, 0.7497], ["Sn", "2d", 0.5, 0, 0.5], ["O", "4e", 0.1774, 0.2035, 0.4578], ["O", "4e", 0.2574, 0.7177, 0.4593], ["O", "4e", 0.3277, 0.0177, 0.2494]], "relaxed_in": "r²SCAN+U (U = 2.5 eV on Fe)", "starting_structure": "a calculated one from the Alexandria database"}, "values": {"magnetic_order": "antiferromagnetic", "kind_of_order_is_decided_in_this_method": true, "net_moment_μB_per_formula_unit": 0.0, "site_moments_μB": {"Fe": [3.44, -3.44], "O3": [0.03, -0.03]}, "with_spin_orbit": {"sizes_of_spin_moments_μB": {"Fe": 3.43}}, "without_it_on_the_same_k_points": {"sizes_of_spin_moments_μB": {"Fe": 3.44}}, "list_of_orders": [{"order": "the ground state's order (spins opposed in all of the Fe–Fe pairs at 5.79 Å, none at 5.84 Å and none at 5.90 Å)", "energy_meV_per_magnetic_atom": -8.9}, {"order": "spins opposed in half of the Fe–Fe pairs at 5.79 Å, all at 5.84 Å and all at 5.90 Å", "energy_meV_per_magnetic_atom": -7.0}, {"order": "spins opposed in half of the Fe–Fe pairs at 5.79 Å, all at 5.84 Å and none at 5.90 Å", "energy_meV_per_magnetic_atom": -5.6}, {"order": "spins opposed in half of the Fe–Fe pairs at 5.79 Å, none at 5.84 Å and all at 5.90 Å", "energy_meV_per_magnetic_atom": -5.5}, {"order": "parallel spins", "energy_meV_per_magnetic_atom": 0}]}, "ground_state": {"method": "r²SCAN+U", "program": "dft", "energy_above_hull_meV_per_atom": 3}, "notes_on_the_results": {"notes": ["By their coarse meshes of k-points, the list's energies can be several meV off.", "Spins are opposed in all of the Fe–Fe pairs at 5.79 Å and in none at 5.84 Å. The spins form alternating (001) layers, 4.0 Å apart.", "This is the lowest state found from nine collinear starts. The list's distances and energies, per Fe, are from rougher runs with fewer k-points, on the structure relaxed from parallel spins. With the full k-points, and relaxed only where that promised a gain, this state lies 8.9 meV per Fe below parallel spins. Relaxing this order promised next to no gain, so its structure is the one to which the parallel start relaxed. The list leaves out further states, from −4.4 up.", "The electrons with a U may settle in several states, and this is the lowest that a search found in this cell."]}}